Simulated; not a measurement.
{"formula": "Hf3Ge2", "space_group": "P4/mbm", "property": "dilute substitutional solute", "of": {"solute": "B", "on_the_site_of": "Ge"}, "method": {"name": "r²SCAN supercell, relaxed in a fixed cell and corrected for its strain", "program": "dft", "known_error": "In pure non-magnetic metals, plain r²SCAN missed 22 measured heats of solution by 0.13 eV on average and up to 0.5, 32 changes of volume by 0.6 Å³ and up to 3.8, with transition metals' the worst, and 18 bindings with a vacancy by 0.07 eV and up to 0.2, and all three heats at saturation were 0.3 to 0.7 eV too high; no compound was checked."}, "notes": ["One atom of B took the place of one of Ge in a supercell of 60 atoms that repeats every 10.1 Å, and the atoms were relaxed in the fixed cell.", "The values leave out spin–orbit coupling."], "structure": {"cell": {"a": 7.115, "c": 3.703}, "sites": [["Hf", "2a", 0, 0, 0], ["Hf", "4h", 0.1698, 0.6698, 0.5], ["Ge", "4g", 0.3692, 0.8692, 0]], "relaxed_in": "r²SCAN", "starting_structure": "a calculated one from the Materials Project"}, "values": {"replaces": "Ge", "heat_of_solution_from_its_element_eV": 0.09, "chemical_potential_of_the_replaced_atom_for_that_heat_from_its_element_eV": -1.13, "heat_of_solution_at_saturation_eV": 1.43, "change_of_volume_Å3_per_solute_atom": -9.3}, "ground_state": {"method": "r²SCAN", "program": "dft", "energy_above_hull_meV_per_atom": 0, "magnetic_order": "none"}, "notes_on_the_results": {"notes": ["Its heat of solution on Ge is 0.09 eV, counted from α-rhombohedral B (space group R-3m). That is for the growth of the host that favours the solute most, with a chemical potential, counted from the element at 0 K, of −1.13 eV for Ge, in equilibrium with solid Hf₂Ge from the Materials Project. At saturation the heat on Ge is 1.43 eV, with chemical potentials, counted from the elements at 0 K, of −1.35 eV for B and −1.13 eV for Ge, in equilibrium with solid HfB₂ from the Materials Project and solid Hf₂Ge from the Materials Project. The higher the heat at saturation, the less dissolves there. The other elements' sites weren't calculated, and may be cheaper.", "Relaxing moves the nearest atoms: 1 Ge by 0.09 Å inwards; 8 Hf by 0.06 to 0.16 Å inwards. The B ends 0.06 Å off the site, and as nearest neighbours has 8 Hf at 2.52 to 2.78 Å and 1 Ge at 2.61 Å. By the cell's stress and the host's bulk modulus, each atom of B would shrink the crystal by 9.3 Å³, or 50% of a mean atom's volume. For the fixed cell's strain, 0.02 eV has been taken off its energy there. This state has no moments, and no run started with one on the solute.", "No site between the atoms was calculated, and B usually prefers one in a metal. The cell was relaxed again after the B had been pushed 0.3 Å off its place, so that no symmetry could hold it. That gained no more than 0.02 eV. A lower form may still have been missed. Zero-point motion and the entropy of vibrations are left out."]}, "run_times": {"this_property": ["Choice of a supercell: 2 s on 16 vCPUs (AMD EPYC).", "r²SCAN single point, 3 runs (10 atoms, 768 k-points): 25 to 27 s each on 4 vCPUs (AMD EPYC), summing to 78 s.", "r²SCAN single point (60 atoms, 128 k-points): 5.5 min on 16 vCPUs (AMD EPYC).", "r²SCAN relaxation in a fixed cell, 3 runs (60 atoms, 3×3×3 k-mesh): from 2.0 min (4 steps) to 5.4 min (6 steps) on 16 vCPUs (AMD EPYC), summing to 10 min.", "Together these used 4.2 vCPU-hours.", "Its runs, timed or not, include those on the perfect crystal, but not any shared ones behind its elements' energies and its competing phases."]}}